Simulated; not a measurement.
{"formula": "Ti2InAl", "space_group": "Pmmn", "property": "relaxed structure and formation energy", "method": {"name": "r²SCAN", "program": "dft", "known_error": "On alloys and other crystals with few anions or none in our tests, it missed measured formation enthalpies by 0.05 eV per atom and volumes by 1.5% on average. Its competing phases and elements may have used any of our builds. Put on one zero, their energies agreed within 0.13 meV per atom in nine of ten, but about one magnetic run in fifty ended in another state."}, "notes": ["A learned potential took the relaxation's first steps, and DFT finished it. No distortion of lower symmetry was looked for, except any that an order of spins or orbitals brings, so the crystal may be unstable against one.", "The hull is built from a list of measured and predicted phases of these elements, in the same method. Most of those were relaxed by a learned potential and then loosely by DFT, which in a few left the potential's cell as it was.", "In our tests the cohesive energies of 22 transition metals missed by 0.4 eV per atom on average, and a compound carries its elements' errors in proportion.", "The states at the Fermi level are averaged over about 0.1 eV.", "The formation energy is relative to ω-Ti (lower in r²SCAN than its usual form), tetragonal In and fcc Al.", "r²SCAN can give a metal moments that are too large, or that the real one lacks, and can choose the wrong order."], "caution": "Some of these results are doubtful; see the notes after them.", "values": {"formation_energy_eV_per_atom": -0.291, "energy_above_hull_meV_per_atom": 62, "cohesive_energy_eV_per_atom": 4.13, "band_gap_eV": 0.0, "states_at_fermi_level_per_eV_per_atom": 0.51, "unenhanced_sommerfeld_coefficient_mJ_per_K2_per_mol_of_atoms": 1.19, "density_g_per_cm3": 5.54, "volume_Å3_per_atom": 17.81, "magnetic_order": "antiferromagnetic", "kind_of_order_is_decided_in_this_method": true, "net_moment_μB_per_formula_unit": 0.0, "dimensions_of_bonding": 3, "is_polar": false, "nearest_neighbours_Å": {"Ti–Ti": 2.83, "Ti–Al": 2.85, "In–Al": 2.89}, "neighbours": {"Ti": "4 Ti (2 at 2.83, 1 at 2.94 and 1 at 2.95 Å), 4 Al (1 at 2.85, 2 at 2.93 and 1 at 3.03 Å) and 4 In (1 at 2.94, 1 at 2.95 and 2 at 2.96 Å) [anticuboctahedron]", "In": "4 Al (2 at 2.89 and 2 at 2.95 Å) and 8 Ti (2 at 2.94, 2 at 2.95 and 4 at 2.96 Å) [anticuboctahedron]", "Al": "8 Ti (2 at 2.85, 4 at 2.93 and 2 at 3.03 Å) and 4 In (2 at 2.89 and 2 at 2.95 Å) [anticuboctahedron]"}, "lowest_mixture_of_other_formulas": [{"formula": "TiAl", "space_group": "P4/mmm", "share_of_atoms": 0.5, "formation_energy_eV_per_atom": -0.444, "structure_is_from": "the Materials Project"}, {"formula": "TiIn", "space_group": "P4/mmm", "share_of_atoms": 0.5, "formation_energy_eV_per_atom": -0.263, "structure_is_from": "the Materials Project"}], "energy_above_that_mixture_meV_per_atom": 62}, "structure": {"origin_choice": 2, "cell": {"a": 4.741, "b": 5.895, "c": 5.096}, "sites": [["Ti", "4e", 0.25, 0.5003, 0.1512], ["In", "2a", 0.25, 0.25, 0.6533], ["Al", "2b", 0.25, 0.75, 0.6715]], "relaxed_in": "r²SCAN", "before_relaxation": {"source": "a calculated one from the Open Quantum Materials Database", "space_group": "Pmmn", "origin_choice": 2, "cell": {"a": 4.76, "b": 5.859, "c": 5.07}, "sites": [["Ti", "4e", 0.25, 0.5004, 0.1471], ["In", "2a", 0.25, 0.25, 0.6535], ["Al", "2b", 0.25, 0.75, 0.6769]]}}, "notes_on_the_results": {"notes": ["Another structure of this formula, one from OQMD in space group P4/mmm, lies 62 meV per atom below the crystal. That structure has a formation energy of −0.354 eV per atom and 17.5 Å³ per atom, and is listed with 4 atoms in its primitive cell. On its own mesh of k-points, that structure's gap is zero in r²SCAN."]}, "run_times": {"relaxation_and_ground_state": ["The learned potential PET-MAD, first guess at the structure, which DFT may not use (8 atoms): 10 s on 4 vCPUs (AMD EPYC).", "r²SCAN single point, 9 runs (8 atoms): from 11 s (300 k-points, light settings) to 33 s (300 k-points, spin-polarised, light settings) on 4 vCPUs (Intel Xeon), summing to 3.2 min.", "r²SCAN single point, 17 runs (spin-polarised): from 5 s (16 atoms, 168 k-points, light settings) to 42 s (16 atoms, 336 k-points) on 16 vCPUs, summing to 3.5 min.", "r²SCAN relaxation, 3 runs (spin-polarised): from 9 s to 45 s (both of those: 8 atoms, 256 k-points, 7 steps) on 16 vCPUs, summing to 74 s.", "r²SCAN single point with band energies (16 atoms, 336 k-points, bands at 174 k-points, spin-polarised): 18 s on 16 vCPUs (AMD EPYC).", "Together these used 94 vCPU-minutes."]}}